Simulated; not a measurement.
{"formula": "LiSrP3O9", "space_group": "P-1", "property": "orbital make-up of the electronic states", "method": {"name": "r²SCAN, with Löwdin's projections of the states", "program": "our DFT code", "known_error": "In our tests on 61 crystals, our DFT code and VASP agreed within 0.05 eV on a centre and 1 point on a share nine times in ten, but another choice of orbitals often changes a share by 10 to 60% of itself, and typically moves a centre by 0.1 eV, or by 0.3 for an early metal's d and 0.7 for a metal's p."}, "notes": ["Our DFT code projects the states on free atoms' orbitals, made orthogonal by Löwdin's method, and our own script averages over energy, so counts and shares are approximate.", "A shell's centre is the mean energy of the middle 80% of its filled states, over all its element's atoms, and its marks are the means around their 10% and 90% points. Its count includes its share of the bonds, so a formally empty shell has one too.", "What a shell has below the lowest energy that is counted, as in the 2s bands of N, O and F, is left out, so its count can be short.", "Energies are from the valence-band top, and states are counted down to −12 eV. A shell may have gaps between its marks, so its centre is a mean and needn't be a level. Weight in a distant band can pull a mark far out, and the centre too.", "The shares of the highest filled and the lowest empty state are means over any states that are degenerate with them. Those within 0.3 eV can differ, since a flatter band nearby can outweigh that state.", "The empty d shell of Sr is projected on for the shares, and not for the counts.", "The d shell of Sr is wide enough to take in part of the neighbours' states, so its weight in the filled states can be too high.", "The remaining notes are on the crystal's structure and ground state.", "The gap in r²SCAN is typically 20 to 30% too narrow, by our tests."], "caution": "Some of these results are doubtful; see the notes after them.", "values": {"filled_shells": {"P 3p": {"electrons_per_atom": 1.1, "centre_eV": -5.38, "lower_mark_eV": -9.9, "upper_mark_eV": -1.8}, "O 2p": {"electrons_per_atom": 5.0, "centre_eV": -2.6, "lower_mark_eV": -6.7, "upper_mark_eV": -0.4}}, "shares_within_0.3_eV_of_the_valence_band_top_percent": {"O 2p": 97, "P 3p": 1, "Sr 4d": 1, "the rest": 2}, "shares_within_0.3_eV_of_the_conduction_band_bottom_percent": {"O 2p": 5, "Sr 4d": 3, "P 3p": 1, "the rest": 91}, "shares_of_the_highest_filled_state_percent": {"O 2p": 97, "P 3p": 1, "Sr 4d": 1, "the rest": 2}, "shares_of_the_lowest_empty_state_percent": {"O 2p": 3, "Sr 4d": 3, "P 3p": 1, "the rest": 93}}, "structure": {"cell": {"a": 6.783, "b": 7.196, "c": 7.388, "alpha": 83.48, "beta": 80.36, "gamma": 81.47}, "sites": [["Li", "2i", 0.034, 0.1754, 0.1743], ["Sr", "2i", 0.4834, 0.7721, 0.8487], ["P", "2i", 0.0878, 0.6145, 0.2166], ["P", "2i", 0.2708, 0.8445, 0.4418], ["P", "2i", 0.3501, 0.2858, 0.7668], ["O", "2i", 0.1238, 0.749, 0.0493], ["O", "2i", 0.1459, 0.3555, 0.6905], ["O", "2i", 0.1501, 0.4087, 0.2036], ["O", "2i", 0.181, 0.6715, 0.3849], ["O", "2i", 0.2082, 0.8561, 0.6434], ["O", "2i", 0.2437, 0.014, 0.3089], ["O", "2i", 0.3354, 0.1154, 0.902], ["O", "2i", 0.4329, 0.4408, 0.835], ["O", "2i", 0.4887, 0.2313, 0.5754]], "relaxed_in": "r²SCAN", "starting_structure": "a measured one from the Crystallography Open Database"}, "ground_state": {"method": "r²SCAN", "program": "our DFT code", "energy_above_hull_meV_per_atom": 0, "magnetic_order": "none"}, "notes_on_the_results": {"notes": ["The rest of the states lies in shells that aren't named, such as most elements' outer s, or in no orbital, as between the atoms. At the conduction-band bottom it is so large that the named shells are a poor description. Most metals' empty p shells aren't projected on, so their neighbours' counts and shares take in part of that weight."]}, "run_times": {"this_property": ["Our DFT code, r²SCAN single point with density of states, 2 runs (28 atoms, 4×4×4 k-mesh, 576-point k-mesh for the density of states): 71 s to 1.7 min each on 16 vCPUs (AMD EPYC).", "Of these, the runs added for the analysis of the shells (methods run: r²SCAN) used 27 vCPU-minutes.", "Of these, the runs added for the analysis of the band edges (methods run: r²SCAN) used 19 vCPU-minutes.", "A calculation may also rest on runs that weren't added for it."]}}